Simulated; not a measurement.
{"formula": "Ru2Si3", "space_group": "Pbcn", "property": "point defect", "of": {"defect": "Ge on Si's site", "site": ["Si", "8d", 0.1328, 0.3972, 0.3964]}, "method": {"name": "r²SCAN supercell at one k-point, searched from several starting structures in PBEsol, corrected for its size, and set against HSE06's band edges, with the energies of the states that are stable or nearly so from a larger supercell of 160 atoms", "program": "VASP 6.6.1, with our DFT code for the band edges and the permittivity, and pydefect 0.10.1 for the correction", "known_error": "This sort of defect wasn't checked systematically, but donors' levels deeper than 0.1 eV were 0.4 eV from measured ones on average, and anion vacancies' 0.6 eV; formation energies were 0.5 eV off for Schottky and Frenkel pairs, nearly all in halides, and a like calculation of neutral oxygen vacancies was 0.8 eV off; those tests had no larger supercell."}, "notes": ["An electron that might trap itself beside it wasn't sought. Only the nearest neighbours are listed, so longer bonds may be left out. An element's sites are numbered in the order in which the structure lists them.", "The remaining notes are on the crystal's structure and ground state.", "In an intermetallic compound, boride, carbide or silicide of a transition metal, the gap in r²SCAN can be too wide as well as too narrow."], "caution": "The crystal's structure or ground state is in some doubt; see the notes after the results.", "values": {"host_band_gap_eV": 1.09, "stable_charges": [0], "transition_levels": [], "formation_energy_with_fermi_level_at_valence_band_top_eV": {"0": -0.01}, "formation_energy_with_fermi_level_in_mid_gap_eV": -0.01, "growth_for_these_energies": {"favours_the_defect": "most", "chemical_potentials_from_elements_at_0_K_eV": {"Ge": 0.0, "Si": -0.48}, "in_equilibrium_with": ["elemental Ge", "solid RuSi from the Materials Project"]}}, "structure": {"cell": {"a": 11.084, "b": 8.946, "c": 5.536}, "sites": [["Ru", "4c", 0, 0.0399, 0.25], ["Ru", "4c", 0, 0.5761, 0.25], ["Ru", "8d", 0.2456, 0.1877, 0.2372], ["Si", "8d", 0.0739, 0.2062, 0.9428], ["Si", "8d", 0.1328, 0.3972, 0.3964], ["Si", "8d", 0.1792, 0.0631, 0.5869]], "relaxed_in": "r²SCAN", "starting_structure": "a calculated one from the Materials Project"}, "ground_state": {"method": "r²SCAN", "program": "our DFT code", "energy_above_hull_meV_per_atom": 0, "magnetic_order": "none"}, "notes_on_the_results": {"notes": ["Charges from +2 to −2 were calculated, in a supercell of 80 atoms whose images lie 10.5 Å apart. There, at one mean-value k-point, away from Γ, VASP relaxed 82 defect structures with PBEsol, and then, with r²SCAN, the best at each charge that the defect held. A relaxation stops, often at its first step in the second functional, once it is predicted to gain under 4 meV more in the first or 8 meV in the second, and that gain is counted. One that runs out of steps may have up to 50 meV left. The size correction (after Kumagai and Oba) uses a static permittivity of 45 to 81 by axis. Each of three sites of Si had its own search through the charges. The numbers here are for the site Si2, on which the defect costs least in r²SCAN, to within 0.1 eV, in mid-gap.", "Aligned by the mean electrostatic potential, HSE06's valence-band top lies 0.25 eV below r²SCAN's, and its conduction-band bottom 0.15 eV above r²SCAN's, whose gap is 0.69 eV with the supercell's settings. Unless it is said below, a deep level stays put while those edges move, so its depth changes by that edge's shift.", "With r²SCAN, VASP also relaxed the states that are stable or nearly so in a larger supercell, of 160 atoms whose images lie 14.2 Å apart, and corrected them likewise. That changed their energies by 0.00 eV at 0. The results include those changes, while the structures and any other state's energy are the first cell's. Counting from the valence-band top, the first cell alone gave no level in the gap.", "The defect is neutral at every Fermi level, with no level in the gap.", "At a charge of 0, it has 4 Ru at 2.36 to 2.51 Å and 2 Si at 2.75 to 2.82 Å, where Si had 4 Ru at 2.32 to 2.46 Å and 2 Si at 2.72 to 2.77 Å.", "The levels on the other sites are only for information, and are from r²SCAN's energies in the first supercell, counted from HSE06's valence-band top. On Si1 it costs 0.16 eV more in mid-gap, and has no level in the gap. On Si3 it costs 0.22 eV more in mid-gap, and has no level in the gap.", "When neutral it costs about nothing, so it mixes freely with the host.", "The remaining notes are on the crystal's structure and ground state.", "Learned potentials relaxed some other structures of this formula and put them higher, and DFT didn't calculate them, so one may still be lower."]}, "run_times": {"this_property": ["Our DFT code, r²SCAN single point (40 atoms, 16 k-points): 28 s on 4 vCPUs (AMD EPYC).", "Our DFT code, HSE06 single point with band energies (40 atoms, 45 k-points, bands at 4 k-points): 5.8 min on 32 vCPUs (AMD EPYC).", "Our DFT code, r²SCAN single point with band energies (40 atoms, 32 k-points, bands at 4 k-points): 14 s on 16 vCPUs (AMD EPYC).", "Our DFT code, r²SCAN DFPT Γ-point phonons, permittivity and Born charges with their ground state (40 atoms, 90 k-points, further k-points of its own for the field's response): 9.1 min on 16 vCPUs (AMD EPYC).", "pydefect, finite-size charge corrections, 81 runs: 1 to 3 s each on 4 vCPUs, summing to 2.9 min.", "Its runs, timed or not, include those on the perfect crystal, and any on an element, but not those behind its hull of competing phases."]}}